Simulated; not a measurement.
{"formula": "GdCoSi2", "space_group": "Cmcm", "property": "Bader charges", "method": {"name": "r²SCAN, with Bader's analysis of the density", "program": "our DFT code", "known_error": "In our tests on over 100 crystals, our DFT code's and VASP's mean charges of an element differed by 0.01 e in the median, and by about 0.3 e at most, in perchlorates, where our DFT code's match a calculation with all the electrons."}, "notes": ["Sites are numbered by element in the order of the structure's list, and are given only where an element's atoms differ by 0.05 e or more.", "A Bader charge is not an oxidation state: in a salt it's usually smaller, and in an alloy it also counts how the atoms share the space.", "Our own script averages the atoms' charges, and gives any maximum of the density on a bond between two like atoms of a non-metal or metalloid to those atoms.", "Electrons between the atoms, as in an electride, count as an atom's unless the density has a maximum there.", "The remaining notes are on the crystal's structure and ground state.", "r²SCAN can choose the wrong magnetic order in a metal."], "structure": {"cell": {"a": 4.052, "b": 16.2, "c": 3.983}, "sites": [["Gd", "4c", 0, 0.1082, 0.25], ["Co", "4c", 0, 0.3201, 0.25], ["Si", "4c", 0, 0.457, 0.25], ["Si", "4c", 0, 0.75, 0.25]], "relaxed_in": "r²SCAN", "starting_structure": "a calculated one from the Open Quantum Materials Database"}, "values": {"mean_charges_e": {"Gd": 1.55, "Co": -0.94, "Si": -0.31}, "charges_of_unlike_sites_e": {"Si1": -0.68, "Si2": 0.07}, "mean_basin_volumes_Å3": {"Gd": 16.5, "Co": 14.7, "Si": 17.1}}, "ground_state": {"method": "r²SCAN", "program": "our DFT code", "energy_above_hull_meV_per_atom": 0, "magnetic_order": "antiferromagnetic"}, "run_times": {"this_property": ["Our DFT code, r²SCAN single point with Bader charges (16 atoms, 384 k-points, spin-polarised): 2.5 min on 16 vCPUs (AMD EPYC)."]}}